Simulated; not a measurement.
{"formula": "LaFeSn2", "space_group": "P-1", "property": "magnetic ground state among collinear orders", "method": {"name": "r²SCAN", "program": "dft", "known_error": "On metals of V to Ni other than oxides and halides in our tests, it told rightly whether a magnet has a net moment or is an antiferromagnet in 82 of 96, made strong magnets' net moments 14% too large on average, and gave moments to 13 of 22 that have no magnetic order. Its competing phases and elements may have used any of our builds. Put on one zero, their energies agreed within 0.13 meV per atom in nine of ten, but about one magnetic run in fifty ended in another state."}, "notes": ["The moments are spins alone, and a site's is that within a sphere whose radius is about 0.4 of its atom's shortest bond.", "The values with spin–orbit coupling rest on a further run, with no atom moved and the spins started along c. All the others leave it out.", "r²SCAN puts the magnetic metals Cr, Fe and Co too low in energy beside many of their compounds, so one that has been made can seem unstable, most of all where that element is among its competing phases.", "Plain r²SCAN's moments in the antiferromagnetic metals that we tested were about right where the measured ones are large, but 1 to 2 μB too high where those are about 2 μB or less. Plain r²SCAN also gives moments, small or large, to many metals that have no magnetic order."], "caution": "Some of these results are doubtful; see the notes after them.", "structure": {"cell": {"a": 4.625, "b": 4.692, "c": 9.514, "alpha": 104.22, "beta": 90, "gamma": 90.5}, "sites": [["La", "2i", 0.2484, 0.3571, 0.2819], ["Fe", "2i", 0.2283, 0.1364, 0.8652], ["Sn", "2i", 0.249, 0.0856, 0.5928], ["Sn", "2i", 0.2614, 0.7241, 0.0018]], "relaxed_in": "r²SCAN", "starting_structure": "a guess, made by putting other elements into a structure that a learned potential had relaxed, and scaling its cell"}, "values": {"magnetic_order": "antiferromagnetic", "kind_of_order_is_decided_in_this_method": true, "net_moment_μB_per_formula_unit": 0.0, "site_moments_μB": {"Fe": [2.59, -2.59]}, "with_spin_orbit": {"sizes_of_spin_moments_μB": {"Fe": 2.58}}, "without_it_on_the_same_k_points": {"sizes_of_spin_moments_μB": {"Fe": 2.58}}, "list_of_orders": [{"order": "the ground state's order (spins opposed in half of the Fe–Fe pairs at 3.80 Å, half at 4.32 Å, all at 4.77 Å and half at 7.12 Å)", "energy_meV_per_magnetic_atom": -73}, {"order": "spins opposed in none of the Fe–Fe pairs at 3.80 Å, all at 4.32 Å, all at 4.77 Å and all at 7.12 Å", "energy_meV_per_magnetic_atom": -61}, {"order": "spins opposed in none of the Fe–Fe pairs at 3.80 Å, all at 4.32 Å, all at 4.77 Å and none at 7.12 Å", "energy_meV_per_magnetic_atom": -59}, {"order": "spins opposed in half of the Fe–Fe pairs at 3.80 Å, half at 4.32 Å, none at 4.77 Å and half at 7.12 Å", "energy_meV_per_magnetic_atom": -38}, {"order": "spins opposed in all of the Fe–Fe pairs at 3.80 Å, none at 4.32 Å, all at 4.77 Å and all at 7.12 Å", "energy_meV_per_magnetic_atom": -3.7}, {"order": "parallel spins", "energy_meV_per_magnetic_atom": 0}]}, "ground_state": {"method": "r²SCAN", "program": "dft", "energy_above_hull_meV_per_atom": 134}, "notes_on_the_results": {"notes": ["By their coarse meshes of k-points, the list's energies can be several meV off.", "The crystal's relaxation began in space group P2_1/m with 8 atoms in the primitive cell, and didn't keep that symmetry.", "Spins are parallel out to 3.77 Å, and opposed in all of the Fe–Fe pairs at 4.03 Å and in all at 4.30 Å. The spins form alternating (1 −1 0) layers, 3.3 Å apart.", "This is the lowest state found from 21 collinear starts. The list's distances and energies, per Fe, are from rougher runs with fewer k-points, on the structure relaxed from parallel spins. With the two compared states relaxed and with the full k-points, this state lies 96 meV per Fe below parallel spins. The list leaves out further states, from +6.7 up."]}}